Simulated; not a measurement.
{"formula": "Tl2MnZr2Se6", "space_group": "C2/m", "property": "band gap", "method": {"name": "HSE06, without phonons or spin–orbit coupling, but for the values that name the coupling", "program": "dft", "known_error": "In our tests on 44 magnetic insulators of 3d metals, HSE06 missed the measured gap, mostly an edge of absorption, by 0.7 eV on average, and was usually too wide."}, "notes": ["Whether the gap is direct is judged in the zone of the magnetic cell, which is twice as large as the crystal's primitive cell and folds its bands.", "That is with the moments along c, and is only an estimate, since a magnet's band edges may be other states in the two methods.", "The remaining notes are on the crystal's structure and ground state.", "r²SCAN+rVV10 can choose the wrong magnetic order, or give one to a crystal that really has none."], "structure": {"cell": {"a": 6.684, "b": 11.551, "c": 8.052, "beta": 105.96}, "sites": [["Tl", "4g", 0, 0.1663, 0], ["Mn", "2c", 0, 0, 0.5], ["Zr", "4h", 0, 0.3324, 0.5], ["Se", "4i", 0.2718, 0, 0.3027], ["Se", "8j", 0.235, 0.1669, 0.6984]], "relaxed_in": "r²SCAN+rVV10", "starting_structure": "a calculated one from the Alexandria database"}, "values": {"band_gap_eV": 1.26, "gap_type": "indirect", "least_direct_gap_eV": 1.36, "band_gap_with_spin_orbit_eV": 1.21}, "ground_state": {"method": "r²SCAN+rVV10", "program": "dft", "energy_above_hull_meV_per_atom": 12, "band_gap_eV": 0.9, "band_gap_with_spin_orbit_eV": 0.85, "magnetic_order": "antiferromagnetic"}, "notes_on_the_results": {"notes": ["The gap with spin–orbit coupling is HSE06's, less the 0.05 eV that the coupling takes from the gap in r²SCAN+rVV10 on this structure."]}, "run_times": {"this_property": ["HSE06 single point with band energies (22 atoms, 18 k-points, bands at 11 k-points, spin-polarised): 3.3 min on 32 vCPUs (Intel Xeon).", "PBEsol+U single point (22 atoms, 6 k-points, spin-polarised): 17 s on 4 vCPUs (Intel Xeon).", "HSE06 single point (22 atoms, 18 k-points, spin-polarised): 1.9 min on 32 vCPUs (Intel Xeon).", "Together these used 2.8 vCPU-hours."]}}